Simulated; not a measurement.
{"formula": "Ba4TaP4", "space_group": "P4_2/nmc", "property": "orbital make-up of the electronic states", "method": {"name": "r²SCAN+rVV10, with Löwdin's projections of the states", "program": "our DFT code", "known_error": "In our tests on 61 crystals, our DFT code and VASP agreed within 0.05 eV on a centre and 1 point on a share nine times in ten, but another choice of orbitals often changes a share by 10 to 60% of itself, and typically moves a centre by 0.1 eV, or by 0.3 for an early metal's d and 0.7 for a metal's p."}, "notes": ["Our DFT code projects the states on free atoms' orbitals, made orthogonal by Löwdin's method, and our own script averages over energy, so counts and shares are approximate.", "A shell's centre is the mean energy of the middle 80% of its filled states, over all its element's atoms, and its marks are the means around their 10% and 90% points. Its count includes its share of the bonds, so a formally empty shell has one too.", "Energies are from the Fermi level, and states are counted down to −17 eV. A shell may have gaps between its marks, so its centre is a mean and needn't be a level. Weight in a distant band can pull a mark far out, and the centre too.", "Densities of states are of both spins, and are converged to about 5%, except beside narrow peaks and in dips. Those at the Fermi level are averaged over about 0.1 eV, so beside a steep edge they take in its tail.", "The rest of the states lies in shells that aren't named, such as most elements' outer s, or in no orbital, as between the atoms. Most metals' empty p shells aren't projected on, so their neighbours' counts and shares take in part of that weight.", "The empty d shell of Ba is projected on for the shares, and not for the counts.", "The d shell of Ba is wide enough to take in part of the neighbours' states, so its weight at the Fermi level can be too high.", "These states are calculated without spin–orbit coupling, which would split Ba 5p and Ta 5d.", "The remaining notes are on the crystal's structure and ground state.", "r²SCAN+rVV10 can give a metal moments that are too large, or that the real one lacks, and can choose the wrong order."], "structure": {"origin_choice": 2, "cell": {"a": 9.214, "c": 6.798}, "sites": [["Ba", "8g", 0.25, 0.0307, 0.5772], ["Ta", "2a", 0.75, 0.25, 0.75], ["P", "8g", 0.25, 0.5338, 0.0535]], "relaxed_in": "r²SCAN+rVV10", "starting_structure": "a calculated one from the Alexandria database"}, "values": {"filled_shells": {"Ba 5p": {"electrons_per_atom": 6.0, "centre_eV": -14.21, "lower_mark_eV": -14.5, "upper_mark_eV": -13.7}, "Ta 5d": {"electrons_per_atom": 4.0, "centre_eV": null, "lower_mark_eV": null, "upper_mark_eV": -2.5}, "P 3p": {"electrons_per_atom": 4.5, "centre_eV": -2.75, "lower_mark_eV": -3.9, "upper_mark_eV": -1.7}}, "states_at_the_fermi_level_per_eV_per_atom": 0.26, "mean_states_per_eV_per_atom_in_ranges_from_the_fermi_level": {"−1.5 to 0 eV": 0.1, "−0.3 to 0 eV": 0.33, "0 to 0.3 eV": 0.42, "0 to 1.5 eV": 0.8}, "shares_at_the_fermi_level_percent": {"Ba 5d": 71, "Ta 5d": 13, "P 3p": 8, "the rest": 8}, "states_at_the_fermi_level_per_eV_per_atom_of_its_element": {"Ba 5d": 0.41, "Ta 5d": 0.3, "P 3p": 0.049}}, "ground_state": {"method": "r²SCAN+rVV10", "program": "our DFT code", "energy_above_hull_meV_per_atom": 70, "magnetic_order": "ferromagnetic"}, "notes_on_the_results": {"notes": ["Part of Ta 5d lies far down, among the s bands, which pull its lower mark down to −8.2 eV, and can pull its centre too, which comes out at −3.60 eV, so neither is given as a value.", "Within 1.5 eV of the Fermi level the density of states, per eV and atom and averaged over about 0.1 eV, is highest (1.16) at +1.10 eV. Unaveraged, it is under 0.002, as in a gap or a very light band, from about −1.27 to −0.57 eV."]}, "run_times": {"this_property": ["Our DFT code, r²SCAN+rVV10 single point with density of states, 2 runs (18 atoms, 96 k-points, 490-point k-mesh for the density of states, spin-polarised): 93 s to 1.9 min each on 16 vCPUs (AMD EPYC).", "Of these, the runs added for the analysis of the shells (methods run: r²SCAN+rVV10) used 25 vCPU-minutes.", "Of these, the runs added for the analysis of the Fermi level (methods run: r²SCAN+rVV10) used 30 vCPU-minutes.", "A calculation may also rest on runs that weren't added for it."]}}